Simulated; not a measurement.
{"formula": "RbLuCuS3", "space_group": "Cmcm", "property": "Bader charges", "method": {"name": "r²SCAN, with Bader's analysis of the density", "program": "our DFT code", "known_error": "In our tests on over 100 crystals, our DFT code's and VASP's mean charges of an element differed by 0.01 e in the median, and by about 0.3 e at most, in perchlorates, where our DFT code's match a calculation with all the electrons."}, "notes": ["Sites are numbered by element in the order of the structure's list, and are given only where an element's atoms differ by 0.05 e or more.", "A Bader charge is not an oxidation state: in a salt it's usually smaller, and in an alloy it also counts how the atoms share the space.", "Our own script averages the atoms' charges, and gives any maximum of the density on a bond between two like atoms of a non-metal or metalloid to those atoms.", "Electrons between the atoms, as in an electride, count as an atom's unless the density has a maximum there.", "The remaining notes are on the crystal's structure and ground state.", "r²SCAN can give a metal moments that are too large, or that the real one lacks, and can choose the wrong order."], "structure": {"cell": {"a": 3.886, "b": 14.431, "c": 10.349}, "sites": [["Rb", "4c", 0, 0.2609, 0.25], ["Lu", "4a", 0, 0, 0], ["Cu", "4c", 0, 0.543, 0.25], ["S", "4c", 0, 0.9545, 0.25], ["S", "8f", 0, 0.3801, 0.5577]], "relaxed_in": "r²SCAN", "starting_structure": "a calculated one from the Open Quantum Materials Database"}, "values": {"mean_charges_e": {"Rb": 0.84, "Lu": 1.97, "Cu": 0.58, "S": -1.13}, "charges_of_unlike_sites_e": {"S1": -1.07, "S2": -1.16}, "mean_basin_volumes_Å3": {"Rb": 27.4, "Lu": 13.5, "Cu": 12.8, "S": 30.5}}, "ground_state": {"method": "r²SCAN", "program": "our DFT code", "energy_above_hull_meV_per_atom": 39, "magnetic_order": "antiferromagnetic"}, "run_times": {"this_property": ["Our DFT code, r²SCAN single point with Bader charges (24 atoms, 160 k-points, spin-polarised): 2.9 min on 16 vCPUs (Intel Xeon)."]}}